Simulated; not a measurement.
{"formula": "Mg5Al7O16", "space_group": "P2/m", "property": "Raman spectrum", "method": {"name": "harmonic modes at Γ, from force constants by displacements in r²SCAN", "program": "The DFT code, with our own scripts for the modes and their symmetries", "known_error": "In our tests on 8 metals, half of 23 measured Raman lines were met within 2.1%, but three were 13 to 15% off."}, "notes": ["Only a few kinds of bond are examined in naming a mode's motion, so it may also stretch others.", "The lines' areas aren't calculated.", "Scattering by magnons is left out.", "The k-points can move a metal's low modes far: in our tests a denser mesh raised one by half in one metal, and made a large imaginary one real in another.", "The remaining notes are on the crystal's structure and ground state.", "Without a U, r²SCAN can turn an insulating oxide or halide with moments into a metal.", "r²SCAN can give a metal moments that are too large, or that the real one lacks, and can choose the wrong order."], "caution": "Some of these results are doubtful; see the notes after them.", "structure": {"cell": {"a": 5.748, "b": 5.74, "c": 8.161, "beta": 90.94}, "sites": [["Mg", "1a", 0, 0, 0], ["Mg", "2m", 0.2464, 0, 0.3772], ["Mg", "2n", 0.2482, 0.5, 0.1261], ["Al", "1d", 0.5, 0, 0], ["Al", "1f", 0, 0.5, 0.5], ["Al", "1h", 0.5, 0.5, 0.5], ["Al", "4o", 0.257, 0.2504, 0.7473], ["O", "2m", 0.0419, 0, 0.7507], ["O", "2m", 0.4818, 0, 0.7629], ["O", "2n", 0.0305, 0.5, 0.7357], ["O", "2n", 0.4777, 0.5, 0.7313], ["O", "4o", 0.2504, 0.2789, 0.5126], ["O", "4o", 0.2671, 0.2333, 0.9795]], "relaxed_in": "r²SCAN", "starting_structure": "a calculated one from the Materials Project"}, "values": {"lines_allowed_by_symmetry": 36, "strongest_line_cm-1": null, "strongest_line_percent_of_area": null, "strongest_line_efficiency_1e-9_per_cm_per_sr": null, "total_efficiency_1e-9_per_cm_per_sr": null, "lines": [{"frequency_cm-1": 186, "symmetry": "Bg", "kinetic_energy_and_motion": "Al 43%, O 43%"}, {"frequency_cm-1": 206, "symmetry": "Ag", "kinetic_energy_and_motion": "Al 36%, O 34%, Mg 31%"}, {"frequency_cm-1": 279, "symmetry": "Bg", "kinetic_energy_and_motion": "Mg 60%, O 29%"}, {"frequency_cm-1": 288, "symmetry": "Ag", "kinetic_energy_and_motion": "Mg 63%, O 37%"}, {"frequency_cm-1": 294, "symmetry": "Ag", "kinetic_energy_and_motion": "Mg 65%, O 30%"}, {"frequency_cm-1": 300, "symmetry": "Bg", "kinetic_energy_and_motion": "Mg 55%, O 32%"}, {"frequency_cm-1": 307, "symmetry": "Bg", "kinetic_energy_and_motion": "O 46%, Al 39%"}, {"frequency_cm-1": 315, "symmetry": "Ag", "kinetic_energy_and_motion": "Al 42%, Mg 30%, O 27%"}, {"frequency_cm-1": 330, "symmetry": "Ag", "kinetic_energy_and_motion": "Mg 49%, O 34%, Al 17%"}, {"frequency_cm-1": 331, "symmetry": "Ag", "kinetic_energy_and_motion": "O 81%, Mg 19%"}, {"frequency_cm-1": 332, "symmetry": "Bg", "kinetic_energy_and_motion": "O 82%, Al 18%"}, {"frequency_cm-1": 346, "symmetry": "Bg", "kinetic_energy_and_motion": "O 96%; stretches Al–O"}, {"frequency_cm-1": 362, "symmetry": "Bg", "kinetic_energy_and_motion": "O 63%, Al 37%"}, {"frequency_cm-1": 374, "symmetry": "Bg", "kinetic_energy_and_motion": "O 67%, Al 31%"}, {"frequency_cm-1": 392, "symmetry": "Ag", "kinetic_energy_and_motion": "O 97%"}, {"frequency_cm-1": 397, "symmetry": "Bg", "kinetic_energy_and_motion": "O 84%, Al 16%; stretches Al–O"}, {"frequency_cm-1": 410, "symmetry": "Ag", "kinetic_energy_and_motion": "O 49%, Mg 42%"}, {"frequency_cm-1": 429, "symmetry": "Ag", "kinetic_energy_and_motion": "O 65%, Al 26%; stretches Al–O"}, {"frequency_cm-1": 438, "symmetry": "Bg", "kinetic_energy_and_motion": "O 61%, Al 38%; stretches Al–O"}, {"frequency_cm-1": 478, "symmetry": "Ag", "kinetic_energy_and_motion": "Al 62%, O 37%"}, {"frequency_cm-1": 485, "symmetry": "Bg", "kinetic_energy_and_motion": "O 52%, Al 37%; stretches Al–O"}, {"frequency_cm-1": 512, "symmetry": "Ag", "kinetic_energy_and_motion": "O 85%"}, {"frequency_cm-1": 531, "symmetry": "Ag", "kinetic_energy_and_motion": "O 76%, Mg 23%; stretches Mg–O"}, {"frequency_cm-1": 532, "symmetry": "Bg", "kinetic_energy_and_motion": "O 91%; stretches Al–O"}, {"frequency_cm-1": 548, "symmetry": "Bg", "kinetic_energy_and_motion": "O 77%, Mg 22%; stretches Mg–O and Al–O"}, {"frequency_cm-1": 553, "symmetry": "Ag", "kinetic_energy_and_motion": "O 72%, Mg 19%; stretches Al–O and Mg–O"}, {"frequency_cm-1": 565, "symmetry": "Ag", "kinetic_energy_and_motion": "O 73%, Al 19%; stretches Al–O"}, {"frequency_cm-1": 597, "symmetry": "Ag", "kinetic_energy_and_motion": "O 70%, Al 21%"}, {"frequency_cm-1": 618, "symmetry": "Ag", "kinetic_energy_and_motion": "O 72%, Al 25%; stretches Al–O"}, {"frequency_cm-1": 628, "symmetry": "Bg", "kinetic_energy_and_motion": "O 83%; stretches Mg–O and Al–O"}, {"frequency_cm-1": 647, "symmetry": "Ag", "kinetic_energy_and_motion": "O 93%"}, {"frequency_cm-1": 651, "symmetry": "Bg", "kinetic_energy_and_motion": "O 95%"}, {"frequency_cm-1": 652, "symmetry": "Ag", "kinetic_energy_and_motion": "O 91%; stretches Al–O and Mg–O"}, {"frequency_cm-1": 665, "symmetry": "Ag", "kinetic_energy_and_motion": "O 84%; stretches Al–O and Mg–O"}, {"frequency_cm-1": 728, "symmetry": "Ag", "kinetic_energy_and_motion": "O 93%; stretches Mg–O"}, {"frequency_cm-1": 754, "symmetry": "Ag", "kinetic_energy_and_motion": "O 97%; stretches Mg–O and Al–O"}], "optical_modes_by_where_symmetry_allows_them": {"Raman": "21Ag + 15Bg", "infrared": "18Au + 27Bu"}}, "ground_state": {"method": "r²SCAN", "program": "dft", "energy_above_hull_meV_per_atom": 56, "magnetic_order": "ferromagnetic", "kind_of_order_is_decided_in_this_method": false}, "notes_on_the_results": {"notes": ["In r²SCAN the crystal has no gap, so any laser would be in resonance.", "A separate calculation of its harmonic spectrum, by frozen waves, found no imaginary mode at its own wavevectors.", "The remaining notes are on the crystal's structure and ground state.", "The ground state's Fermi level lies about 0.2 eV below a gap of about 5.8 eV, with 1 hole between them for every 28 atoms. A functional without exact exchange, or a high symmetry, can spread out a carrier that the real crystal traps."]}, "run_times": {"this_property": ["r²SCAN finite-difference Γ-point phonons with their ground state (28 atoms, 350 k-points, spin-polarised): 2.3 h on 16 vCPUs (Intel Xeon)."]}}